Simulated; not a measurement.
{"formula": "RhIr5Ga6", "space_group": "Cmmm", "property": "optical response and colour of a metal", "method": {"name": "r²SCAN", "program": "dft", "known_error": "In our tests on 21 metals, its reflectance near 633 nm missed the measured one by 4 percentage points in the median, but by 19 to 28 in copper, TiN and AuAl₂, and in an earlier test by 38 in VN."}, "notes": ["The spectrum is that of independent particles, without local fields or spin–orbit coupling. The free electrons' damping isn't calculated, but taken as 0.1 eV. The transitions between bands are smeared by 0.1 eV, and their lifetimes, which would smooth peaks and dips, are left out.", "A reflectance is a flat surface's at normal incidence, and the colour is that of its mirror reflection in daylight. They and ε are means over polarisations. The film is free-standing and has that mean ε, and the sunlight is AM1.5G. The sphere is far smaller than the wavelength, and a value for a range is a mean over photon energy.", "The lowest plasmon is taken as the first energy at which ε₁ rises through zero with an ε₂ under 2, or under 5 if that zero is sharp. The strongest peak of energy loss can lie far higher. Over 8 eV ε₁ often grazes zero, so the plasmon can be many eV wide, and another zero could have counted. Its energy hasn't been tested against measurement."], "values": {"unscreened_plasma_energy_of_free_electrons_eV": 4.78, "least_unscreened_plasma_energy_over_polarisations_eV": 4.61, "polarisation_of_plasmon_and_onset": "none, as they are those of the mean ε", "lowest_plasmon_eV": 19.81, "interband_onset_eV": null, "reflectance_percent": {"450 nm": 47, "550 nm": 46, "633 nm": 48, "650 nm": 48}, "permittivity_at_633_nm": {"ε1": 3.0, "ε2": 17}, "interband_ε2": {"0.5 eV": 24, "0.75 eV": 25, "1 eV": 27, "1.25 eV": 21, "1.5 eV": 20, "2 eV": 16, "3 eV": 13, "5 eV": 6.2}, "colour_CIELAB": {"L*": 74, "a*": 1, "b*": 0, "C*": 1}, "sunlight_absorbed_by_an_opaque_piece_percent": 46, "daylight_through_a_10_nm_film_percent": 28, "width_of_hyperbolic_range_eV": 0.0, "absorption_of_a_small_sphere_in_water_um2_per_um3": {"400 to 700 nm": 14, "700 to 1350 nm": 6.4}, "mean_interband_ε2_from_800_to_2500_nm": 24}, "structure": {"cell": {"a": 4.278, "b": 12.832, "c": 6.035}, "sites": [["Rh", "2a", 0, 0, 0], ["Ir", "2d", 0, 0, 0.5], ["Ir", "4i", 0, 0.3333, 0], ["Ir", "4j", 0, 0.3331, 0.5], ["Ga", "4l", 0, 0.5, 0.2479], ["Ga", "8n", 0, 0.1658, 0.2487]], "relaxed_in": "r²SCAN", "starting_structure": "a calculated one from the Alexandria database"}, "ground_state": {"method": "r²SCAN", "program": "dft", "energy_above_hull_meV_per_atom": 7, "magnetic_order": "none"}, "notes_on_the_results": {"notes": ["The free electrons' plasma energy is 4.78 eV (4.9 along a, 4.8 along b and 4.6 along c). The mean ε₁ first rises through zero at 1.33 eV, but with an ε₂ of 22 that is too damped to count as a plasmon. The lowest zero that is sharp, or has little loss, is the plasmon at 19.81 eV.", "Up to 8 eV, the mean ε₂ of the transitions between bands has a local peak of 13 at 7.6 eV. It is already over 1 at 0.3 eV, the lowest energy that is looked at, so no onset is given. A clear window, in which it stays under 1 just above the plasmon, is looked for only where the plasmon lies under 5 eV.", "Between 0.5 and 5 eV, a small sphere of it in water absorbs with its most prominent peak at 4.88 eV, where its cross-section for each volume is 59 μm² per μm³ and ε is 0.13 + 6.8i for the polarisation that absorbs most. The sphere's plasmon needs ε₁ near −3.5 and a small ε₂.", "From 1.42 eV to 1.50 eV, ε₁ is negative for one polarisation and positive for another, and that is the widest of several such stretches. But to count as hyperbolic it has to be larger in size than ε₂ in both, and no such range is 0.05 eV wide. Within that stretch it comes nearest at 1.48 eV, where ε is 0.43 + 21i along a, 0.31 + 21i along b and −0.09 + 21i along c."]}, "run_times": {"this_property": ["r²SCAN single point with independent-particle optics (12 atoms, 360 k-points, 180-point k-mesh for the optics, 174 bands, k·p interpolation between the k-points): 3.4 min on 4 vCPUs (AMD EPYC)."]}}